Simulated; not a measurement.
{"formula": "MnCu3Zn6", "space_group": "P2_1/m", "property": "Bader charges", "method": {"name": "r²SCAN, with Bader's analysis of the density", "program": "our DFT code", "known_error": "In our tests on over 100 crystals, our DFT code's and VASP's mean charges of an element differed by 0.01 e in the median, and by about 0.3 e at most, in perchlorates, where our DFT code's match a calculation with all the electrons."}, "notes": ["Sites are numbered by element in the order of the structure's list, and are given only where an element's atoms differ by 0.05 e or more.", "A Bader charge is not an oxidation state: in a salt it's usually smaller, and in an alloy it also counts how the atoms share the space.", "Our own script averages the atoms' charges, and gives any maximum of the density on a bond between two like atoms of a non-metal or metalloid to those atoms.", "Electrons between the atoms, as in an electride, count as an atom's unless the density has a maximum there.", "The remaining notes are on the crystal's structure and ground state.", "r²SCAN can give a metal moments that are too large, or that the real one lacks, and can choose the wrong order."], "values": {"mean_charges_e": {"Mn": 0.39, "Cu": -0.19, "Zn": 0.03}, "charges_of_unlike_sites_e": {"Zn1": 0.14, "Zn2": 0.01, "Zn3": 0.09, "Zn4": 0.04, "Zn5": -0.05, "Zn6": -0.05}, "mean_basin_volumes_Å3": {"Mn": 12.7, "Cu": 13.0, "Zn": 13.2}}, "structure": {"cell": {"a": 7.057, "b": 4.262, "c": 9.287, "beta": 110.61}, "sites": [["Mn", "2e", 0.1015, 0.25, 0.068], ["Cu", "2e", 0.2989, 0.25, 0.868], ["Cu", "2e", 0.7033, 0.25, 0.4648], ["Cu", "2e", 0.9028, 0.25, 0.2682], ["Zn", "2e", 0.1044, 0.25, 0.5697], ["Zn", "2e", 0.3003, 0.25, 0.3721], ["Zn", "2e", 0.5028, 0.25, 0.6683], ["Zn", "2e", 0.5113, 0.25, 0.1708], ["Zn", "2e", 0.6963, 0.25, 0.9732], ["Zn", "2e", 0.9084, 0.25, 0.7622]], "relaxed_in": "r²SCAN", "starting_structure": "a calculated one from the Alexandria database"}, "ground_state": {"method": "r²SCAN", "program": "our DFT code", "energy_above_hull_meV_per_atom": 37, "magnetic_order": "antiferromagnetic"}, "run_times": {"this_property": ["Our DFT code, r²SCAN single point with Bader charges (40 atoms, 168 k-points, spin-polarised): 4.7 min on 16 vCPUs (Intel Xeon)."]}}